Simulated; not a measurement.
{"formula": "SrYb2O4", "space_group": "Pnma", "property": "electric field gradients and quadrupole couplings", "method": {"name": "r²SCAN", "program": "dft", "known_error": "In our tests on 74 crystals, none a known magnet or with a U, 83 quadrupole couplings lay typically 10% from the measured ones, but small ones can be far off, and in four salts with nearly degenerate d orbitals Fe's Mössbauer splittings were mostly 1.6 to 3 times too large."}, "notes": ["The gradients are for atoms at rest. Vzz is the tensor's principal value of largest size. A coupling is the size of eQVzz/h, for the isotope's tabulated quadrupole moment Q (Stone, IAEA, INDC(NDS)-0833, 2021). A site's number counts its element's sites in the structure's order.", "Spin–orbit coupling is left out, which can move the gradients at and beside Yb. In our tests it moved some heavy elements' by next to nothing, and Bi's in Bi₂Se₃ by over half.", "The gradients are those of the magnetic state, whose order, uneven filling of the orbitals or slight distortion can give a site a gradient or an asymmetry that the structure's symmetry forbids. Where it makes a site's atoms differ, the largest is given. An NQR line leaves out the hyperfine field of that order, which would split it.", "The remaining notes are on the crystal's structure and ground state.", "r²SCAN binds trivalent Yb too weakly, by about 0.6 eV for each Yb atom beyond its usual error, and divalent YbCl₂ by 0.4, in our tests against measurement. It also puts Yb's filled 4f levels too high, which narrows the gap of a compound of divalent Yb or closes it.", "The ground state's band edges weren't searched for again with spin–orbit coupling, so its gap with that may be too wide. The ground state's two gaps alone don't show whether spin–orbit coupling has inverted the bands.", "Beside the open 4f shell of trivalent Ce, Eu or Yb, the gap in r²SCAN usually opens at the 4f levels, and was 4 to 8 times too narrow in our tests on five oxides.", "With spin–orbit coupling a gap in r²SCAN is usually too narrow, unless the bands are inverted, so it needn't be nearer the real one than the gap without.", "r²SCAN can choose the wrong magnetic order, or give one to a crystal that really has none."], "caution": "Some of these results are doubtful; see the notes after them.", "structure": {"cell": {"a": 9.946, "b": 3.354, "c": 11.777}, "sites": [["Sr", "4c", 0.2464, 0.25, 0.1509], ["Yb", "4c", 0.074, 0.25, 0.3877], ["Yb", "4c", 0.079, 0.25, 0.8912], ["O", "4c", 0.0751, 0.25, 0.5757], ["O", "4c", 0.2909, 0.25, 0.8269], ["O", "4c", 0.3771, 0.25, 0.5196], ["O", "4c", 0.4802, 0.25, 0.2834]], "relaxed_in": "r²SCAN", "starting_structure": "a measured one from the Crystallography Open Database"}, "values": {"sites": {"Sr": {"Vzz_1e21_V_per_m2": -2.35, "asymmetry": 0.2, "isotope": "87Sr", "quadrupole_coupling_size_MHz": 17.3, "highest_NQR_line_MHz": 2.88}, "Yb1": {"Vzz_1e21_V_per_m2": null}, "Yb2": {"Vzz_1e21_V_per_m2": null}, "O1": {"Vzz_1e21_V_per_m2": -1.44, "asymmetry": 0.13, "Vzz_axis": "towards a neighbouring Yb", "isotope": "17O", "quadrupole_coupling_size_MHz": 0.894, "highest_NQR_line_MHz": 0.267}, "O2": {"Vzz_1e21_V_per_m2": -1.29, "asymmetry": 0.97, "Vzz_axis": "towards a neighbouring Yb", "isotope": "17O", "quadrupole_coupling_size_MHz": 0.8, "highest_NQR_line_MHz": 0.213}, "O3": {"Vzz_1e21_V_per_m2": -0.49, "asymmetry": 0.57, "Vzz_axis": "towards a neighbouring Yb", "isotope": "17O", "quadrupole_coupling_size_MHz": 0.305, "highest_NQR_line_MHz": 0.087}, "O4": {"Vzz_1e21_V_per_m2": 2.08, "asymmetry": 0.67, "Vzz_axis": "at 80° to its shortest bond (to Yb)", "isotope": "17O", "quadrupole_coupling_size_MHz": 1.29, "highest_NQR_line_MHz": 0.359}}}, "ground_state": {"method": "r²SCAN", "program": "dft", "energy_above_hull_meV_per_atom": 0, "magnetic_order": "ferromagnetic", "kind_of_order_is_decided_in_this_method": false}, "notes_on_the_results": {"notes": ["In 10²¹ V/m², Vzz comes out as +10.0 (asymmetry 0.37) at Yb1 and +8.27 (asymmetry 0.45) at Yb2. That isn't given as a value, since the f shell may be partly filled, and this calculation can't be relied on for which of its orbitals are filled.", "By Löwdin's projections, O1's p orbital along the axis of Vzz holds 1.68 electrons, and the two across it 1.65 each on average; O2's p orbital along the axis of Vzz holds 1.68 electrons, and the two across it 1.65 each on average; O4's p orbital along the axis of Vzz holds 1.63 electrons, and the two across it 1.67 each on average. These counts move charge from anions to cations, so they compare only between sites with like neighbours, and to about 0.03 electron. In our tests an imbalance of under 0.2 electron followed the gradient poorly.", "Where the asymmetry is near 1, Vzz's sign and axis say little.", "The remaining notes are on the crystal's structure and ground state.", "The magnetic order is undecided, since the lowest states are too close to rank with confidence."]}, "run_times": {"this_property": ["r²SCAN single point with electric field gradients (28 atoms, 96 k-points, spin-polarised): 4.4 min on 16 vCPUs (AMD EPYC).", "r²SCAN single point (28 atoms, 96 k-points, spin-polarised): 5.0 min on 16 vCPUs (AMD EPYC).", "Together these used 2.5 vCPU-hours."]}}